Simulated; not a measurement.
{"formula": "LaMgPd2Zn2", "space_group": "P-3m1", "property": "Bader charges", "method": {"name": "r²SCAN, with Bader's analysis of the density", "program": "our DFT code", "known_error": "In our tests on over 100 crystals, our DFT code's and VASP's mean charges of an element differed by 0.01 e in the median, and by about 0.3 e at most, in perchlorates, where our DFT code's match a calculation with all the electrons."}, "notes": ["A Bader charge is not an oxidation state: in a salt it's usually smaller, and in an alloy it also counts how the atoms share the space.", "Our own script averages the atoms' charges, and gives any maximum of the density on a bond between two like atoms of a non-metal or metalloid to those atoms.", "Electrons between the atoms, as in an electride, count as an atom's unless the density has a maximum there."], "values": {"mean_charges_e": {"La": 1.55, "Mg": 1.56, "Pd": -1.35, "Zn": -0.21}, "mean_basin_volumes_Å3": {"La": 23.3, "Mg": 6.1, "Pd": 25.8, "Zn": 17.7}}, "structure": {"cell": {"a": 4.427, "c": 6.862}, "sites": [["La", "1a", 0, 0, 0], ["Mg", "1b", 0, 0, 0.5], ["Pd", "2d", "1/3", "2/3", 0.301], ["Zn", "2d", "1/3", "2/3", 0.6876]], "relaxed_in": "r²SCAN", "starting_structure": "a calculated one from the Alexandria database"}, "ground_state": {"method": "r²SCAN", "program": "our DFT code", "energy_above_hull_meV_per_atom": 23, "magnetic_order": "none"}, "run_times": {"this_property": ["Our DFT code, r²SCAN single point with Bader charges (6 atoms, 847 k-points): 16 s on 4 vCPUs (AMD EPYC)."]}}